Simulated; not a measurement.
{"formula": "Ba5Ta4O15", "space_group": "P-3m1", "property": "point defect", "of": {"defect": "interstitial O"}, "method": {"name": "r²SCAN supercell at one k-point, searched from several starting structures in PBEsol, relaxed in VASP, given its energies by single points in our DFT code, corrected for its size, and set against HSE06's band edges", "program": "VASP 6.6.1 for the supercells' structures, with our DFT code for their energies, our DFT code for the band edges and the permittivity, and pydefect 0.10.1 for the correction", "known_error": "This sort of defect wasn't checked systematically, but donors' levels deeper than 0.1 eV were 0.4 eV from measured ones on average, and anion vacancies' 0.6 eV; formation energies were 0.5 eV off for Schottky and Frenkel pairs, nearly all in halides, and a like calculation of neutral oxygen vacancies was 0.8 eV off. All those tests but the oxygen vacancies' had VASP's energies for the supercells, and not our DFT code's. The cells weren't relaxed again in our DFT code, which would usually change the energies only slightly. A capture's relaxation and emission peak are more sensitive to that."}, "notes": ["Charges from +4 to −2 were calculated, in a supercell of 72 atoms whose images lie 10.0 Å apart. There, at one mean-value k-point, away from Γ, VASP relaxed 24 defect structures with PBEsol, and then, with r²SCAN, the best at each charge that the defect held. A relaxation stops, often at its first step in the second functional, once it is predicted to gain under 4 meV more in the first or 8 meV in the second, and that gain is counted. One that runs out of steps may have up to 50 meV left. The size correction (after Kumagai and Oba) uses a static permittivity of 19 to 49 by axis.", "The remaining notes are on the crystal's structure and ground state.", "In a wide-gap oxide of Ti, V, Nb, Ta, Mo or W, the gap in r²SCAN is typically 0 to 15% below the measured edge of absorption, by our tests.", "With spin–orbit coupling a gap in r²SCAN is usually too narrow, so it needn't be nearer the real one than the gap without."], "values": {"host_band_gap_eV": 4.53, "stable_charges": [4, 3, 2, 1, 0, -2], "transition_levels": [{"charges": "+4/+3", "above_valence_band_eV": 0.37, "below_conduction_band_eV": 4.16}, {"charges": "+3/+2", "above_valence_band_eV": 0.76, "below_conduction_band_eV": 3.77}, {"charges": "+2/+1", "above_valence_band_eV": 1.04, "below_conduction_band_eV": 3.49}, {"charges": "+1/0", "above_valence_band_eV": 1.15, "below_conduction_band_eV": 3.38}, {"charges": "0/-2", "above_valence_band_eV": 3.4, "below_conduction_band_eV": 1.13}], "formation_energy_with_fermi_level_at_valence_band_top_eV": {"+4": -0.78, "+3": -0.41, "+2": 0.35, "+1": 1.39, "0": 2.54, "-1": 6.68, "-2": 9.33}, "formation_energy_with_fermi_level_in_mid_gap_eV": 2.54, "growth_for_these_energies": {"favours_the_defect": "most", "chemical_potentials_from_elements_at_0_K_eV": {"O": -1.1}, "in_equilibrium_with": ["O₂ gas at 1000 K and 1 bar"]}, "opposite_growth": {"chemical_potentials_from_elements_at_0_K_eV": {"O": -5.06}, "in_equilibrium_with": ["elemental Ta", "solid Ba₄Ta₂O₉ from the Materials Project"], "adds_to_formation_energy_eV": 3.96}, "unpaired_electrons": {"+4": 0, "+3": 1, "+2": 0, "+1": 1, "0": 0, "-2": 0}, "capture_of_a_carrier": {"charge_before": 1, "captures": "electron", "zero_phonon_line_eV": 3.38, "relaxation_energy_eV": 1.49, "mean_phonon_energy_meV": 57, "huang_rhys_factor": 26.2, "classical_barrier_to_nonradiative_capture_eV": 0.6, "emission_peak_if_radiative_eV": 1.89, "emission_width_at_300_K_eV": 0.77}}, "structure": {"cell": {"a": 5.8, "c": 11.85}, "sites": [["Ba", "1a", 0, 0, 0], ["Ba", "2d", "1/3", "2/3", 0.2114], ["Ba", "2d", "1/3", "2/3", 0.5681], ["Ta", "2c", 0, 0, 0.3137], ["Ta", "2d", "1/3", "2/3", 0.8962], ["O", "3e", 0.5, 0, 0], ["O", "6i", 0.1633, 0.8367, 0.3859], ["O", "6i", 0.1689, 0.8311, 0.8093]], "relaxed_in": "r²SCAN", "starting_structure": "a measured one from the Crystallography Open Database"}, "ground_state": {"method": "r²SCAN", "program": "our DFT code", "energy_above_hull_meV_per_atom": 0, "magnetic_order": "none"}, "notes_on_the_results": {"notes": ["Aligned by the mean electrostatic potential, HSE06's valence-band top lies 0.70 eV below r²SCAN's, and its conduction-band bottom 0.24 eV above r²SCAN's, whose gap is 3.58 eV with the supercell's settings. These values leave out spin–orbit coupling, which narrows the ground state's gap by 0.11 eV. Unless it is said below, a deep level stays put while those edges move, so its depth changes by that edge's shift.", "The formation energies and levels are from single points in our DFT code with r²SCAN, at the same k-point, on the structures that VASP relaxed: the perfect cell's and the defect's at charges of +4, +3, +2, +1, 0, −1 and −2. The elements' energies are our DFT code's too, as the chemical potentials are. The structures, the spins, the orbitals that decide which states count and the relaxation that follows a capture are VASP's. So are r²SCAN's own gap and band edges above, and the energy by which the perfect crystal traps a carrier, which therefore compares only roughly with the energies here.", "The level (0/−2) takes more than one electron at once (negative U), and there the charge −1 lies 0.75 eV higher.", "At a charge of −2, it has 2 Ta at 1.92 Å. At a charge of 0, it has 1 O at 1.49 Å. At a charge of +1, with one unpaired electron and 87% of the atoms' spin on three O, it has 1 O at 1.39 Å. At a charge of +2, it has 2 O at 1.47 to 1.51 Å. At a charge of +3, with one unpaired electron and 68% of the atoms' spin on three O, it has 2 O at 1.39 Å.", "From its element at 0 K, whatever else that would form, it costs 1.10 eV less.", "At a charge of +1 the defect can capture an electron from the conduction-band bottom, which frees 3.38 eV. The atoms then move, by 3.9 amu^½ Å in mass-weighted distance, and give 1.49 eV to phonons, so the emission peaks at 1.89 eV. Of that relaxation, 0.37 eV is the correction for the cell's size, mostly for the ions' polarisation beyond it. The motion and its forces are only those within the cell. By the forces that set off that motion, the phonons' mean energy is 57 meV, and so the Huang–Rhys factor is 26. That makes the band 0.69 eV wide at half its height in the cold, and 0.77 eV at 300 K. The two states' parabolas cross 0.60 eV up, which is the classical barrier to capture without light. Any error in HSE06's gap passes into these energies. Stiff modes rule the phonons' mean energy, so the Huang–Rhys factor is a lower bound. The electron is taken from its band's edge, though by this method it first traps itself in this crystal, by perhaps 0.23 eV, which would lower the zero-phonon line by as much. In our tests in GaN, this method's emission peaks were 0.15 to 0.9 eV too low.", "O₂ is taken as no richer than at 1000 K and 1 bar, and all else is at 0 K. With the Fermi level less than 0.19 eV above the valence-band top its energy is below zero, so it would form until it had pushed the Fermi level back.", "The level (+4/+3) lies inside r²SCAN's own valence band, and would leave the gap if it moved with that edge to HSE06's. By this method, the last hole at a charge of +4 and +3 is bound hardly more deeply, if at all, than one that traps itself in the perfect crystal, which gains 0.68 eV with its self-interaction avoided. So it may belong or pass to the host, and those charges may not be stable. The charge +1 is stable by only 0.05 eV, which is within this method's error, so it may not be stable at all. Its structure at a charge of +4 isn't described here, and may differ by bonds that are broken or made. Each charge's spin was chosen in PBEsol, at a k-point that splits degenerate levels, so a higher one may be the true one. Only its likeliest places were calculated, so a lower one may have been missed. Only the nearest neighbours are listed, so longer bonds may be left out. In such a compound of Ta, HSE06's gap may be too wide as well as too narrow, and the levels' depths err with it. The edges' error also passes into the formation energies of charged states, and of those with a shallow or localised carrier."]}, "run_times": {"this_property": ["Our DFT code, HSE06 single point with band energies (24 atoms, 36 k-points, bands at 1 k-point): 71 s on 16 vCPUs (AMD EPYC).", "Our DFT code, r²SCAN single point with band energies (24 atoms, 75 k-points, bands at 4 k-points): 15 s on 4 vCPUs (AMD EPYC).", "Our DFT code, r²SCAN DFPT Γ-point phonons, permittivity and Born charges with their ground state (24 atoms, 36 k-points, further k-points of its own for the field's response): 56 s on 16 vCPUs (AMD EPYC).", "pydefect, finite-size charge corrections, 26 runs: 2 to 4 s each on 4 vCPUs (AMD EPYC), summing to 75 s.", "Our DFT code, r²SCAN single point, 8 runs (1 k-point): from 17 s (73 atoms, charged cell) to 39 s (73 atoms, spin-polarised, charged cell) on 4 vCPUs (Intel Xeon), summing to 3.6 min.", "Its runs, timed or not, include those on the perfect crystal, and any on an element, but not those behind its hull of competing phases."]}}